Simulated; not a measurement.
{"formula": "Cu2ZnSiS4", "space_group": "Pmn2_1", "property": "point defect", "of": {"defect": "Si on Zn's site"}, "method": {"name": "r²SCAN supercell at one k-point, searched from several starting structures in PBEsol, corrected for its size, and set against HSE06's band edges", "program": "VASP 6.6.1, with our DFT code for the band edges and the permittivity, and pydefect 0.10.1 for the correction", "known_error": "This sort of defect wasn't checked systematically, but donors' levels deeper than 0.1 eV were 0.4 eV from measured ones on average, and anion vacancies' 0.6 eV; formation energies were 0.5 eV off for Schottky and Frenkel pairs, nearly all in halides, and a like calculation of neutral oxygen vacancies was 0.8 eV off."}, "notes": ["Charges from +2 to −2 were calculated, in a supercell of 64 atoms whose images lie 11.5 Å apart. There, at one mean-value k-point, away from Γ, VASP relaxed 16 defect structures with PBEsol, and then, with r²SCAN, the best at each charge that the defect held. A relaxation stops, often at its first step in the second functional, once it is predicted to gain under 4 meV more in the first or 8 meV in the second, and that gain is counted. One that runs out of steps may have up to 50 meV left. The size correction (after Kumagai and Oba) uses a static permittivity of 8.2 to 9.2 by axis.", "The remaining notes are on the crystal's structure and ground state.", "r²SCAN puts Cu's and Ag's filled d levels too high, so such a compound's gap is typically 0.6 to 1.1 eV too narrow, and can close."], "caution": "Some of these results are doubtful; see the notes after them.", "values": {"host_band_gap_eV": 2.67, "stable_charges": [2, 1, 0, -1, -2], "transition_levels": [{"charges": "+2/+1", "above_valence_band_eV": 0.91, "below_conduction_band_eV": 1.76}, {"charges": "+1/0", "above_valence_band_eV": 1.09, "below_conduction_band_eV": 1.57}, {"charges": "0/-1", "above_valence_band_eV": 2.29, "below_conduction_band_eV": 0.38}, {"charges": "-1/-2", "above_valence_band_eV": 2.29, "below_conduction_band_eV": 0.38}], "formation_energy_with_fermi_level_at_valence_band_top_eV": {"+2": 0.17, "+1": 1.08, "0": 2.18, "-1": 4.46, "-2": 6.76}, "formation_energy_with_fermi_level_in_mid_gap_eV": 2.18, "growth_for_these_energies": {"favours_the_defect": "most", "chemical_potentials_from_elements_at_0_K_eV": {"Si": -0.28, "Zn": -1.08}, "in_equilibrium_with": ["solid Cu₄Si from our own calculations", "solid SiS₂ from the Materials Project", "solid Cu₅Si₂S₇ (structure by analogy)"]}, "opposite_growth": {"chemical_potentials_from_elements_at_0_K_eV": {"Si": -1.31, "Zn": -1.48}, "in_equilibrium_with": ["solid ZnS from the Materials Project", "solid Cu₃SiS₄ from Alexandria"], "adds_to_formation_energy_eV": 0.63}, "unpaired_electrons": {"+2": 0, "+1": 1, "0": 0, "-1": 1, "-2": 0}, "capture_of_a_carrier": {"charge_before": 1, "captures": "electron", "zero_phonon_line_eV": 1.57, "relaxation_energy_eV": 0.51, "mean_phonon_energy_meV": 35, "huang_rhys_factor": 14.7, "classical_barrier_to_nonradiative_capture_eV": 0.55, "emission_peak_if_radiative_eV": 1.06, "emission_width_at_300_K_eV": 0.41}}, "structure": {"cell": {"a": 7.311, "b": 6.41, "c": 6.116}, "sites": [["Cu", "4b", 0.248, 0.1717, 0], ["Zn", "2a", 0, 0.3483, 0.4908], ["Si", "2a", 0, 0.6702, 0.9897], ["S", "2a", 0, 0.3553, 0.8738], ["S", "2a", 0, 0.6804, 0.3405], ["S", "4b", 0.2371, 0.8341, 0.8712]], "relaxed_in": "r²SCAN", "starting_structure": "a measured one from the Crystallography Open Database"}, "ground_state": {"method": "r²SCAN", "program": "our DFT code", "energy_above_hull_meV_per_atom": 0, "magnetic_order": "none"}, "notes_on_the_results": {"notes": ["Aligned by the mean electrostatic potential, HSE06's valence-band top lies 0.72 eV below r²SCAN's, and its conduction-band bottom 0.14 eV above r²SCAN's, whose gap is 1.80 eV with the supercell's settings. Unless it is said below, a deep level stays put while those edges move, so its depth changes by that edge's shift.", "At a charge of +2, it has 4 S at 2.16 to 2.22 Å, where Zn had 4 S at 2.32 to 2.37 Å. At a charge of +1, with one unpaired electron and 64% of the atoms' spin on one Si and two S, it has 4 S at 2.27 to 2.35 Å, where Zn had 4 S at 2.32 to 2.37 Å. At a charge of 0, it has 4 S at 2.43 to 2.48 Å, where Zn had 4 S at 2.32 to 2.37 Å, and lies 0.4 Å off the site. At a charge of −1, with one unpaired electron and 58% of the atoms' spin on one Si and one Cu, it has 1 Cu at 2.30 Å and 2 S at 2.37 Å, where Zn had 4 S at 2.32 to 2.37 Å, and lies 0.6 Å off the site, and one Cu atom has moved 0.9 Å towards the defect's site. At a charge of −2, it has 1 Cu at 2.27 Å, 2 S at 2.35 to 2.50 Å and 1 Si at 2.72 Å, where Zn had 4 S at 2.32 to 2.37 Å, and lies 0.6 Å off the site, and one Cu atom has moved 1.1 Å towards the defect's site.", "At a charge of +1 the defect can capture an electron from the conduction-band bottom, which frees 1.57 eV. The atoms then move, by 2.7 amu^½ Å in mass-weighted distance, and give 0.51 eV to phonons, so the emission peaks at 1.06 eV. Of that relaxation, 0.06 eV is the correction for the cell's size, mostly for the ions' polarisation beyond it. The motion and its forces are only those within the cell. By the forces that set off that motion, the phonons' mean energy is 35 meV, and so the Huang–Rhys factor is 15. That makes the band 0.31 eV wide at half its height in the cold, and 0.41 eV at 300 K. The two states' parabolas cross 0.55 eV up, which is the classical barrier to capture without light. Any error in HSE06's gap passes into these energies. Stiff modes rule the phonons' mean energy, so the Huang–Rhys factor is a lower bound. In our tests in GaN, this method's emission peaks were 0.15 to 0.9 eV too low.", "The charges +1 and −1 are stable by 0.09 eV at most, which is within this method's error, so they may not all be stable. Only the nearest neighbours are listed, so longer bonds may be left out. HSE06 often makes so wide a gap too narrow, by a few tenths of an eV or, in the widest, by over 2 eV, so levels may lie further from one edge or both than is given, and one just inside the true gap may be missed. The edges' error also passes into the formation energies of charged states, and of those with a shallow or localised carrier.", "Another form of this crystal is 2 meV per atom lower, so this one may be unstable to a distortion that this supercell can't hold."]}, "run_times": {"this_property": ["Our DFT code, r²SCAN single point (16 atoms, 36 k-points): 14 s on 4 vCPUs (AMD EPYC).", "Our DFT code, HSE06 single point with band energies (16 atoms, 36 k-points, bands at 1 k-point): 91 s on 16 vCPUs (AMD EPYC).", "Our DFT code, r²SCAN single point with band energies (16 atoms, 64 k-points, bands at 4 k-points): 20 s on 4 vCPUs (AMD EPYC).", "Our DFT code, r²SCAN DFPT Γ-point phonons, permittivity and Born charges with their ground state (16 atoms, 54 k-points, 54-point k-mesh for the density and further k-points of its own for the field's response): 68 s on 16 vCPUs (AMD EPYC).", "pydefect, finite-size charge corrections, 16 runs: 2 to 3 s each on 4 vCPUs, summing to 37 s.", "Its runs, timed or not, include those on the perfect crystal, and any on an element, but not those behind its hull of competing phases."]}}